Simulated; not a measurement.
{"formula": "LiMg", "space_group": "Pm-3m", "property": "optical response and colour of a metal", "method": {"name": "r²SCAN", "program": "dft", "known_error": "In our tests on 21 metals, its reflectance near 633 nm missed the measured one by 4 percentage points in the median, but by 19 to 28 in copper, TiN and AuAl₂, and in an earlier test by 38 in VN."}, "notes": ["The spectrum is that of independent particles, without local fields or spin–orbit coupling. The free electrons' damping isn't calculated, but taken as 0.1 eV. The transitions between bands are smeared by 0.1 eV, and their lifetimes, which would smooth peaks and dips, are left out.", "A reflectance is a flat surface's at normal incidence, and the colour is that of its mirror reflection in daylight. They and ε are means over polarisations. The film is free-standing and has that mean ε, and the sunlight is AM1.5G. The sphere is far smaller than the wavelength, and a value for a range is a mean over photon energy. The dip is the lowest clear local minimum from 390 to 750 nm, and its place is only rough.", "The lowest plasmon is taken as the first energy at which ε₁ rises through zero with an ε₂ under 2, or under 5 if that zero is sharp. The strongest peak of energy loss can lie far higher. Over 8 eV ε₁ often grazes zero, so the plasmon can be many eV wide, and another zero could have counted. Its energy hasn't been tested against measurement."], "values": {"unscreened_plasma_energy_of_free_electrons_eV": 7.26, "lowest_plasmon_eV": 9.98, "interband_onset_eV": null, "reflectance_percent": {"450 nm": 73, "550 nm": 80, "633 nm": 75, "650 nm": 72}, "permittivity_at_633_nm": {"ε1": -19, "ε2": 20}, "dip_in_reflectance": {"wavelength_nm": 720, "reflectance_percent": 63}, "interband_ε2": {"0.5 eV": 20, "0.75 eV": 4.5, "1 eV": 2.6, "1.25 eV": 13, "1.5 eV": 13, "2 eV": 16, "3 eV": 5.6, "5 eV": 0.85}, "plasmonic_quality_−ε1/ε2_at_633_nm": 0.98, "colour_CIELAB": {"L*": 91, "a*": -3, "b*": 4, "C*": 5}, "sunlight_absorbed_by_an_opaque_piece_percent": 22, "daylight_through_a_10_nm_film_percent": 29, "absorption_of_a_small_sphere_in_water_um2_per_um3": {"400 to 700 nm": 17, "700 to 1350 nm": 5.1}, "mean_interband_ε2_from_800_to_2500_nm": 8.9}, "structure": {"cell": {"a": 3.431}, "sites": [["Li", "1a", 0, 0, 0], ["Mg", "1b", 0.5, 0.5, 0.5]], "relaxed_in": "r²SCAN", "starting_structure": "a calculated one from the Alexandria database"}, "ground_state": {"method": "r²SCAN", "program": "dft", "energy_above_hull_meV_per_atom": 0, "magnetic_order": "none"}, "notes_on_the_results": {"notes": ["With the transitions between bands, the lowest plasmon lies at 9.98 eV, where the mean ε₁ rises through zero and ε₂, with the free electrons' part, is 0.15.", "Up to 8 eV, the mean ε₂ of the transitions between bands has a local peak of 22 at 1.8 eV. It is already over 1 at 0.3 eV, the lowest energy that is looked at, so no onset is given. But it falls under 1 higher up. Counting only energies below 5 eV, it stays there longest from 4.74 eV, and that stretch lasts up to 22 eV, as far as is looked. A clear window, in which it stays under 1 just above the plasmon, is looked for only where the plasmon lies under 5 eV.", "Between 0.5 and 5 eV, a small sphere of it in water absorbs with its most prominent peak at 4.85 eV, where its cross-section for each volume is 512 μm² per μm³ and ε is −3.3 + 0.97i. The sphere's plasmon needs ε₁ near −3.5 and a small ε₂."]}, "run_times": {"this_property": ["r²SCAN single point with independent-particle optics (2 atoms, 1,458 k-points, 20 bands, k·p interpolation between the k-points): 10 s on 4 vCPUs (Intel Xeon)."]}}